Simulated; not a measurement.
{"formula": "DyP", "space_group": "Fm-3m", "property": "surface energy and work function", "of": {"face": "(1 1 0)", "termination": "DyP, with DyP at 2.00 Å beneath it as cut"}, "method": {"name": "r²SCAN on a slab", "program": "our DFT code", "known_error": "In our r²SCAN tests, work functions were 0.2 eV too low on average and up to 0.7 (37 faces of 16 crystals), and five elements' mean surface energies within 21% of measurement; compounds' are untested."}, "notes": ["The surface stress is rough: in our test on one face of a metal, it went from 0.8 to 1.9 N/m with the mesh and the thickness.", "The cut breaks 17.6 Dy–P (2.83 Å) bonds per nm², for the two new faces together.", "The slab is bare and stoichiometric. A learned potential (PET-OMat) chose its cut and starting positions, from which r²SCAN relaxed it. A reconstruction may have been missed, and no other thickness was tried.", "The remaining notes are on the crystal's structure and ground state.", "Dy is calculated as trivalent, with its 4f electrons held in the core, so their moment and levels are left out. Its PAW file is pslibrary's, regenerated with an added f projector that was set by agreement with VASP."], "values": {"surface_energy_J_per_m2": 1.64, "work_function_eV": 3.85, "tensile_surface_stress_averaged_over_directions_N_per_m": 0.9, "outer_atoms_move_out_from_slab_middle_A": {"Dy": -0.19, "P": 0.03}}, "structure": {"cell": {"a": 5.665}, "sites": [["Dy", "4a", 0, 0, 0], ["P", "4b", 0.5, 0.5, 0.5]], "relaxed_in": "r²SCAN", "starting_structure": "a calculated one from the Materials Project", "slab": {"atoms": 16, "thickness_A": 16.0, "surface_cell": {"a": 4.01, "b": 5.66, "gamma": 90.0}}}, "ground_state": {"method": "r²SCAN", "program": "our DFT code", "energy_above_hull_meV_per_atom": 0, "magnetic_order_without_4f_moments": "none"}, "notes_on_the_results": {"notes": ["Another cut of this face gives 1.3 J/m²."]}, "run_times": {"this_property": ["The learned potential PET-OMat, first guess at the structure, which DFT may not use (2 atoms): 10 s on 4 vCPUs (AMD EPYC).", "The learned potential PET-OMat, screening and relaxations of candidate slabs, 3 runs (at most 112 atoms): from 15 s to 38 s (both of those: 1 face) on 16 vCPUs, summing to 80 s.", "Our DFT code, r²SCAN relaxation in a fixed cell (12 atoms, 81 k-points, cell with vacuum, 4 steps): 23 s on 4 vCPUs (Intel Xeon 6975P-C).", "Our DFT code, r²SCAN relaxation in a fixed cell, 3 runs (cell with vacuum): from 13 s (16 atoms, 63 k-points, 4 steps) to 36 s (32 atoms, 35 k-points, 5 steps) on 16 vCPUs (AMD EPYC), summing to 70 s.", "Our DFT code, r²SCAN single point, 5 runs: from 19 s (12 atoms, 196 k-points, cell with vacuum) to 57 s (4 atoms, 2,310 k-points) on 4 vCPUs, summing to 3.6 min.", "Our DFT code, r²SCAN single point, 3 runs (cell with vacuum): from 18 s (16 atoms, 140 k-points) to 43 s (32 atoms, 70 k-points) on 16 vCPUs (AMD EPYC), summing to 87 s.", "Together these used 80 vCPU-minutes.", "These runs were for 4 cuts of its faces together."]}}